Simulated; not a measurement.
{"formula": "NiO2", "space_group": "P-3m1", "property": "point defect", "of": {"defect": "O vacancy"}, "method": {"name": "r²SCAN+rVV10 supercell at one k-point, searched from several starting structures in PBEsol, corrected for its size, and set against HSE06's band edges", "program": "VASP 6.6.1, with our DFT code for the band edges and the permittivity, and pydefect 0.10.1 for the correction", "known_error": "Seven anion vacancies' levels were 0.6 eV from measured ones on average; formation energies were 0.5 eV off for Schottky and Frenkel pairs, nearly all in halides, and a like calculation of neutral oxygen vacancies was 0.8 eV off."}, "notes": ["Charges from +2 to −2 were calculated, in a supercell of 72 atoms whose images lie 9.6 Å apart. There, at one mean-value k-point, away from Γ, VASP relaxed eleven defect structures with PBEsol, and then, with r²SCAN+rVV10, the best at each charge that the defect held. A relaxation stops, often at its first step in the second functional, once it is predicted to gain under 4 meV more in the first or 8 meV in the second, and that gain is counted. One that runs out of steps may have up to 50 meV left. The size correction (after Kumagai and Oba) uses a static permittivity of 4.5 to 17.9 by axis.", "The remaining notes are on the crystal's structure and ground state.", "The gap in r²SCAN+rVV10 is typically 20 to 30% too narrow, by our tests."], "caution": "Some of these results are doubtful; see the notes after them.", "structure": {"cell": {"a": 2.772, "c": 4.335}, "sites": [["Ni", "1a", 0, 0, 0], ["O", "2d", "1/3", "2/3", 0.2168]], "relaxed_in": "r²SCAN+rVV10", "starting_structure": "a guess, made by putting other elements into another crystal's structure, and relaxing or resizing it with learned potentials"}, "values": {"host_band_gap_eV": 2.48, "stable_charges": [0, -1], "transition_levels": [{"charges": "0/-1", "above_valence_band_eV": 1.77, "below_conduction_band_eV": 0.71}], "formation_energy_with_fermi_level_at_valence_band_top_eV": {"0": 2.04, "-1": 3.82, "-2": 6.4}, "formation_energy_with_fermi_level_in_mid_gap_eV": 2.04, "growth_for_these_energies": {"chemical_potentials_from_elements_at_0_K_eV": {"O": 0.0}, "in_equilibrium_with": ["the phases into which the crystal would decompose, in its place"]}, "unpaired_electrons": {"0": 0, "-1": 1}, "capture_of_a_carrier": {"charge_before": -1, "captures": "hole", "zero_phonon_line_eV": 1.78, "relaxation_energy_eV": 0.2, "mean_phonon_energy_meV": 52, "huang_rhys_factor": 3.7, "classical_barrier_to_nonradiative_capture_eV": 3.18, "emission_peak_if_radiative_eV": 1.58, "emission_width_at_300_K_eV": 0.27}}, "ground_state": {"method": "r²SCAN+rVV10", "program": "our DFT code", "energy_above_hull_meV_per_atom": 19, "magnetic_order": "none"}, "notes_on_the_results": {"notes": ["Aligned by the mean electrostatic potential, HSE06's valence-band top lies 0.80 eV below r²SCAN+rVV10's, and its conduction-band bottom 0.49 eV above r²SCAN+rVV10's, whose gap is 1.19 eV with the supercell's settings. Unless it is said below, a deep level stays put while those edges move, so its depth changes by that edge's shift.", "At a charge of 0, its 3 nearest Ni (at first 1.86 Å away) move by under 0.05 Å on average. At a charge of −1, with one unpaired electron and 66% of the atoms' spin on three Ni, its 3 nearest Ni (at first 1.86 Å away) move by under 0.05 Å on average.", "By these energies the crystal can't form from O₂ at 1000 K and 1 bar (−1.10 eV for O), so, of the growths that its competing phases allow, the one that needs the least of that gas is taken, whether or not it is the best. These energies put the crystal 8 meV per atom above its competing phases of other formulas, which is within the functional's error, so it is taken as level with them, which narrows the chemical potentials' range or fixes them.", "At a charge of −1 the defect can capture a hole from the valence-band top, which frees 1.78 eV. The atoms then move, by 0.8 amu^½ Å in mass-weighted distance, and give 0.20 eV to phonons, so the emission peaks at 1.58 eV. Of that relaxation, 0.05 eV is the correction for the cell's size, mostly for the ions' polarisation beyond it. The motion and its forces are only those within the cell. By the forces that set off that motion, the phonons' mean energy is 52 meV, and so the Huang–Rhys factor is 3.7. That makes the band 0.24 eV wide at half its height in the cold, and 0.27 eV at 300 K. The two states' parabolas cross 3.2 eV up, which is the classical barrier to capture without light. Any error in HSE06's gap passes into these energies. Stiff modes rule the phonons' mean energy, so the Huang–Rhys factor is a lower bound. In our tests in GaN, this method's emission peaks were 0.15 to 0.9 eV too low.", "The host's Ni may turn high-spin beside a defect, which wasn't sought, so lower states may have been missed. In such a compound of Ni, HSE06's gap may be too wide as well as too narrow, and the levels' depths err with it. The edges' error also passes into the formation energies of charged states, and of those with a shallow or localised carrier.", "The remaining notes are on the crystal's structure and ground state.", "The crystal's relaxation began in space group C2/m with 3 atoms in the primitive cell, and ended within 0.03 Å of the higher symmetry of space group P-3m1."]}, "run_times": {"this_property": ["Our DFT code, r²SCAN single point, 2 runs (3 atoms): 4 s (288 k-points) and 8 s (1,296 k-points) on 4 vCPUs (AMD EPYC).", "Our DFT code, r²SCAN single point with band energies, 4 runs (3 atoms): from 4 s (288 k-points, bands at 54 k-points) to 8 s (288 k-points, bands at 518 k-points) on 4 vCPUs (AMD EPYC), summing to 23 s.", "Our DFT code, HSE06 single point with band energies (3 atoms, 600 k-points, bands at 7 k-points): 34 s on 16 vCPUs (AMD EPYC).", "Our DFT code, r²SCAN DFPT Γ-point phonons, permittivity and Born charges with their ground state (3 atoms, 726 k-points, 864-point k-mesh for the field's response in a reduced basis, 2,048-point k-mesh for the sum of the electric susceptibility): 57 s on 16 vCPUs (AMD EPYC).", "pydefect, finite-size charge corrections, 13 runs: 2 to 3 s each on 4 vCPUs, summing to 27 s.", "Its runs, timed or not, include those on the perfect crystal, and any on an element, but not those behind its hull of competing phases."]}}